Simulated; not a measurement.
{"formula": "VFeNiRu", "space_group": "Pmmm", "property": "orbital make-up of the electronic states", "method": {"name": "r²SCAN, with Löwdin's projections of the states", "program": "our DFT code", "known_error": "In our tests on 61 crystals, our DFT code and VASP agreed within 0.05 eV on a centre and 1 point on a share nine times in ten, but another choice of orbitals often changes a share by 10 to 60% of itself, and typically moves a centre by 0.1 eV, or by 0.3 for an early metal's d and 0.7 for a metal's p."}, "notes": ["Our DFT code projects the states on free atoms' orbitals, made orthogonal by Löwdin's method, and our own script averages over energy, so counts and shares are approximate.", "A shell's centre is the mean energy of the middle 80% of its filled states, over all its element's atoms, and its marks are the means around their 10% and 90% points. Its count includes its share of the bonds, so a formally empty shell has one too.", "Energies are from the Fermi level, and states are counted down to −12 eV, or −17 for V 3d. A shell may have gaps between its marks, so its centre is a mean and needn't be a level. Weight in a distant band can pull a mark far out, and the centre too.", "Densities of states are of both spins, and are converged to about 5%, except beside narrow peaks and in dips. Those at the Fermi level are averaged over about 0.1 eV, so beside a steep edge they take in its tail.", "The rest of the states lies in shells that aren't named, such as most elements' outer s, or in no orbital, as between the atoms. Most metals' empty p shells aren't projected on, so their neighbours' counts and shares take in part of that weight.", "The remaining notes are on the crystal's structure and ground state.", "r²SCAN puts the magnetic metals Cr, Fe and Co too low in energy beside many of their compounds, so one that has been made can seem unstable, most of all where that element is among its competing phases.", "r²SCAN can give a metal moments that are too large, or that the real one lacks, and can choose the wrong order."], "structure": {"cell": {"a": 3.534, "b": 3.629, "c": 3.83}, "sites": [["V", "1a", 0, 0, 0], ["Fe", "1g", 0, 0.5, 0.5], ["Ni", "1d", 0.5, 0, 0.5], ["Ru", "1f", 0.5, 0.5, 0]], "relaxed_in": "r²SCAN", "starting_structure": "a calculated one from the Alexandria database"}, "values": {"filled_shells": {"V 3d": {"electrons_per_atom": 3.9, "centre_eV": -2.33, "lower_mark_eV": -4.6, "upper_mark_eV": -0.4}, "Fe 3d": {"electrons_per_atom": 6.6, "centre_eV": -3.0, "lower_mark_eV": -4.7, "upper_mark_eV": -0.7}, "Ni 3d": {"electrons_per_atom": 8.8, "centre_eV": -2.07, "lower_mark_eV": -3.9, "upper_mark_eV": -0.7}, "Ru 4d": {"electrons_per_atom": 7.4, "centre_eV": -2.93, "lower_mark_eV": -4.9, "upper_mark_eV": -0.8}}, "states_at_the_fermi_level_per_eV_per_atom": 0.66, "mean_states_per_eV_per_atom_in_ranges_from_the_fermi_level": {"−1.5 to 0 eV": 1.27, "−0.3 to 0 eV": 0.85, "0 to 0.3 eV": 0.55, "0 to 1.5 eV": 0.9}, "shares_at_the_fermi_level_percent": {"Fe 3d": 26, "V 3d": 25, "Ru 4d": 20, "Ni 3d": 18, "the rest": 10}, "states_at_the_fermi_level_per_eV_per_atom_of_its_element": {"V 3d": 0.67, "Fe 3d": 0.69, "Ni 3d": 0.49, "Ru 4d": 0.54}}, "ground_state": {"method": "r²SCAN", "program": "our DFT code", "energy_above_hull_meV_per_atom": 54, "magnetic_order": "ferrimagnetic"}, "notes_on_the_results": {"notes": ["Within 1.5 eV of the Fermi level the density of states, per eV and atom and averaged over about 0.1 eV, is highest (1.92) at +1.45 eV. Within 1.5 eV of the Fermi level it is lowest (0.45) at +0.45 eV."]}, "run_times": {"this_property": ["Our DFT code, r²SCAN single point with density of states (4 atoms, 900 k-points, 5,814-point k-mesh for the density of states, spin-polarised): 34 s on 16 vCPUs (AMD EPYC)."]}}